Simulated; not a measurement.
{"formula": "K3Ag2O4", "space_group": "Cmcm", "property": "refractive index and optical absorption", "method": {"name": "r²SCAN by independent particles, moved to HSE06's gap, without excitons, local fields, phonons or spin–orbit coupling", "program": "dft", "known_error": "We have no test on magnets, and in our tests on 54 other crystals with direct gaps over 1.2 eV, it missed the refractive index measured below the gap by 3% on average."}, "notes": ["The onsets share the error of HSE06's gap. We have no test on such magnets, and in our tests on 44 magnetic insulators of 3d metals HSE06 missed the measured gap by 0.7 eV on average.", "The remaining notes are on the crystal's structure and ground state.", "r²SCAN can choose the wrong magnetic order, or give one to a crystal that really has none."], "caution": "Some of these results are doubtful; see the notes after them.", "structure": {"cell": {"a": 6.241, "b": 9.091, "c": 11.846}, "sites": [["K", "4c", 0, 0.3122, 0.25], ["K", "8f", 0, 0.3502, 0.5638], ["Ag", "4a", 0, 0, 0], ["Ag", "4c", 0, 0.9263, 0.25], ["O", "16h", 0.2183, 0.0781, 0.6088]], "relaxed_in": "r²SCAN", "starting_structure": "a guess, made by putting other elements into another crystal's structure, and relaxing or resizing it with learned potentials"}, "values": {"refractive_index_at_long_wavelengths": 2.04, "electronic_permittivity": 4.23, "refractive_index_at_589_nm": 3.18, "refractive_index_at_589_nm_by_polarisation": {"along a": 2.86, "along b": 1.9, "along c": 4.78}, "birefringence_at_long_wavelengths": 0.576, "birefringence_at_589_nm": 2.882, "abbe_number": null, "onset_of_direct_absorption_at_1_per_μm_eV": 2.1, "onset_above_band_gap_eV": 0.06, "onset_of_direct_absorption_at_10_per_μm_eV": 2.11, "direct_absorption_at_589_nm_per_μm": 9.1, "efficiency_of_an_ideal_solar_cell_0.5_μm_thick_by_direct_absorption_percent": 14.9}, "ground_state": {"method": "r²SCAN", "program": "dft", "energy_above_hull_meV_per_atom": 0, "magnetic_order": "antiferromagnetic"}, "notes_on_the_results": {"notes": ["Every transition is moved up by 1.20 eV, which makes the least direct gap 2.10 eV, as in HSE06. The band gap in HSE06 is 2.03 eV, and without phonons nothing is absorbed between the two.", "The transition across r²SCAN's least direct gap is weak: its Kane energy 2|p|²/m is 0.03 eV, as a mean over polarisations (0.00 along a, 0.00 along b and 0.09 along c). That is summed over the 2 transitions within about 0.03 eV of the lowest. The first transition at that point whose mean Kane energy is 1 eV or more lies 1.76 eV higher. But absorption is strong just above that gap, so the transition across the least direct gap doesn't describe the edge.", "The polarisations' onsets lie close together: their spread, from where one reaches 1 per μm to where all do, is 0.02 eV.", "Up to 9 eV, the mean ε₂, smoothed by 0.1 eV, has peaks of 3.3 at 2.2 eV, 6.1 at 4.0 eV, 4.4 at 4.9 eV and 2.8 at 6.9 eV.", "Light of 589 nm lies above the direct gap, so the index there is the real part of a complex one, which we haven't tested and which can change fast with the wavelength. The mean index doesn't rise from 656 nm to 486, where it is 2.32 and 1.72, so it has no Abbe number.", "The mean indices, the absorption, its onsets and the efficiency are from n and k averaged over the three principal polarisations, whose permittivities are the eigenvalues of the complex tensor. The electronic permittivity is the mean of those eigenvalues in the static limit, and so needn't be the mean index squared. At 589 nm the three polarisations have indices of 1.90, 2.86 and 4.78, and coefficients 4πk/λ of 0.36, 5.8 and 21 per μm. Where the polarisations differ much, a real film or powder can be far from their mean, depending on its grains' size and orientation.", "Sunlight (AM1.5G) offers 13.8 mA/cm² above the band gap of 2.03 eV, of which a film 500 nm thick on a mirror, with no reflection at its front, absorbs 9.4 by direct transitions. With only the radiative loss of a perfect absorber with that gap, a film's efficiency would be 14.9%. That is as uncertain as the absorption near the edge.", "The shift exceeds the gap that it corrects, so the strength of the absorption near the edge is uncertain. Where that absorption is strong, the index is uncertain too, even at long wavelengths. In a magnet one shift for all transitions is crude, and those within an ion's own shell, which colour many such crystals, are missing.", "The remaining notes are on the crystal's structure and ground state.", "Without a U, the gap in r²SCAN of a compound with moments on an open d shell can be several times too narrow."]}, "run_times": {"this_property": ["HSE06 single point with band energies (36 atoms, 12 k-points, bands at 8 k-points, spin-polarised): 2.7 min on 32 vCPUs (Intel Xeon).", "r²SCAN single point with independent-particle optics (36 atoms, 72 k-points, 309 bands, k·p interpolation between the k-points, spin-polarised): 4.0 min on 16 vCPUs (Intel Xeon).", "r²SCAN single point with independent-particle optics (36 atoms, 72 k-points, 1 k-point for the optics, 49 empty bands, spin-polarised): 2.4 min on 16 vCPUs (Intel Xeon).", "Together these used 3.1 vCPU-hours."]}}